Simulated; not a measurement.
{"formula": "Sr6CdHf(BO3)6", "space_group": "R-3", "property": "relaxed structure and formation energy", "method": {"name": "r²SCAN", "program": "dft", "known_error": "On oxides and halides in our tests, it missed measured formation enthalpies by 0.07 eV per atom and volumes by 1% on average. Its competing phases and elements may have used any of our builds. Put on one zero, their energies agreed within 0.13 meV per atom in nine of ten, but about one magnetic run in fifty ended in another state."}, "notes": ["A learned potential took the relaxation's first steps, and DFT finished it. No distortion of lower symmetry was looked for, except any that an order of spins or orbitals brings, so the crystal may be unstable against one.", "The values with spin–orbit coupling rest on a further run, with no atom moved. All the others leave it out.", "The hull is built from a list of measured and predicted phases of these elements, in the same method. Most of those were relaxed by a learned potential and then loosely by DFT, which in a few left the potential's cell as it was.", "In our tests the cohesive energies of 22 transition metals missed by 0.4 eV per atom on average, and a compound carries its elements' errors in proportion.", "A label such as O1 counts that element's sites, in the structure's order.", "Our list of phases has no other structure of this formula, so none was compared.", "The gap in r²SCAN is typically 20 to 30% too narrow, by our tests."], "values": {"formation_energy_eV_per_atom": -2.999, "energy_above_hull_meV_per_atom": 0, "cohesive_energy_eV_per_atom": 6.33, "band_gap_eV": 4.88, "gap_is_direct": false, "least_direct_gap_eV": 4.97, "density_g_per_cm3": 4.83, "volume_Å3_per_atom": 12.57, "magnetic_order": "none", "formation_energy_with_spin_orbit_eV_per_atom": -2.999, "band_gap_with_spin_orbit_eV": 4.88, "least_direct_gap_with_spin_orbit_eV": 4.97, "dimensions_of_bonding": 3, "is_polar": false, "nearest_neighbours_Å": {"B–O": 1.36, "Hf–O": 2.06, "Cd–O": 2.34, "Sr–O": 2.48}, "neighbours": {"Sr": "9 O at 2.48 to 2.91 Å [1 more O at 3.47 Å]", "Cd": "6 O at 2.34 Å [CdO₆ octahedron, angles 87 to 93°]", "Hf": "6 O at 2.06 Å [HfO₆ octahedron, angles 86 to 94°]", "B": "3 O (1 at 1.36, 1 at 1.37 and 1 at 1.41 Å)", "O1": "1 B at 1.36 Å and 4 Sr at 2.52 to 2.85 Å", "O2": "1 B at 1.37 Å, 1 Cd at 2.34 Å and 2 Sr at 2.48 and 2.63 Å", "O3": "1 B at 1.41 Å, 1 Hf at 2.06 Å (B–O–Hf 138°) and 3 Sr (1 at 2.71, 1 at 2.88 and 1 at 2.91 Å)"}, "shortest_distances_of_other_pairs_Å": {"Sr–B": 2.92, "Sr–Hf": 3.5, "Sr–Sr": 3.77, "Sr–Cd": 3.95}, "lowest_mixture_of_other_formulas": [{"formula": "Sr3(BO3)2", "space_group": "R-3c", "share_of_atoms": 0.344, "formation_energy_eV_per_atom": -3.097, "structure_is_from": "the Materials Project"}, {"formula": "Sr2Cd(BO3)2", "space_group": "C2/m", "share_of_atoms": 0.344, "formation_energy_eV_per_atom": -2.714, "structure_is_from": "OQMD"}, {"formula": "SrHf(BO3)2", "space_group": "R-3", "share_of_atoms": 0.312, "formation_energy_eV_per_atom": -3.201, "structure_is_from": "OQMD"}], "energy_above_that_mixture_meV_per_atom": -2}, "structure": {"cell": {"a": 12.229, "c": 9.318}, "sites": [["Sr", "18f", 0.0343, 0.467, 0.3125], ["Cd", "3a", 0, 0, 0], ["Hf", "3b", 0, 0, 0.5], ["B", "18f", 0.0599, 0.1947, 0.2364], ["O", "18f", 0.0092, 0.265, 0.1883], ["O", "18f", 0.031, 0.8666, 0.1533], ["O", "18f", 0.0443, 0.1591, 0.3817]], "relaxed_in": "r²SCAN", "before_relaxation": {"source": "a calculated one from the Materials Cloud three-dimensional crystals database, as copied in the data set Massive Atomic Diversity", "space_group": "R-3", "cell": {"a": 12.126, "c": 9.295}, "sites": [["Sr", "18f", 0.034, 0.467, 0.3123], ["Cd", "3a", 0, 0, 0], ["Hf", "3b", 0, 0, 0.5], ["B", "18f", 0.0601, 0.1947, 0.2359], ["O", "18f", 0.0097, 0.2663, 0.1867], ["O", "18f", 0.0288, 0.8651, 0.1533], ["O", "18f", 0.0445, 0.1597, 0.3821]]}}, "notes_on_the_results": {"notes": ["Through its 9 O, Sr shares faces with 2 Sr and 1 Hf, edges with 5 Sr and 3 B, and corners with 4 Sr, 2 Cd and 3 B. Through its 6 O, Cd shares corners with 12 Sr and 6 B. Through its 6 O, Hf shares faces with 6 Sr, and corners with 6 B. Through its 3 O, B shares edges with 3 Sr, and corners with 3 Sr, 1 Cd and 1 Hf.", "The formation energy is relative to fcc Sr (ferromagnetic in r²SCAN, unlike the real metal; the moments lower that metal by about 8 meV per Sr atom), hcp Cd, hcp Hf, α-rhombohedral B and O₂ molecules.", "No moments survive from a start with parallel spins.", "The band gap is indirect, from the zone-boundary point k = (0, 1, 0.5) to Γ. The least direct gap lies at Γ. Here k is in the reciprocal axes of the conventional cell."]}, "run_times": {"relaxation_and_ground_state": ["The learned potential PET-MAD, first guess at the structure, which DFT may not use (32 atoms): 15 s on 4 vCPUs (AMD EPYC).", "r²SCAN single point, 2 runs (32 atoms): 10 s (3×3×3 k-mesh, spin-polarised) and 12 s (100 k-points) on 16 vCPUs (AMD EPYC).", "r²SCAN single point (32 atoms, 3×3×3 k-mesh): 16 s on 4 vCPUs (AMD EPYC).", "r²SCAN relaxation (32 atoms, 3×3×3 k-mesh, 6 steps): 11 s on 16 vCPUs (AMD EPYC).", "r²SCAN single point with band energies (32 atoms, 3×3×3 k-mesh, bands at 50 k-points): 12 s on 16 vCPUs (AMD EPYC).", "r²SCAN single point with band energies (32 atoms, 3×3×3 k-mesh, bands at 6 k-points): 25 s on 4 vCPUs (AMD EPYC).", "r²SCAN+SOC single point with band energies (32 atoms, 3×3×3 k-mesh, bands at 10 k-points): 21 s on 16 vCPUs (AMD EPYC).", "Together these used 21 vCPU-minutes."]}}